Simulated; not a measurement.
{"formula": "La4Al6O15", "space_group": "C2/c", "property": "dielectric response", "method": {"name": "r²SCAN perturbation theory, at 0 K", "program": "dft", "known_error": "In our tests against measurements, in r²SCAN, electronic permittivities of main-group and closed-shell compounds were typically 4% too high (65 crystals), and static ones under 20 were 4% off (85, mostly measured at room temperature)."}, "notes": ["The indices and the reflectance, at normal incidence, hold well below the gap and above the vibrations, and the polarisability is by Clausius and Mossotti's relation. A single permittivity is a mean over directions, and the single index and the reflectance follow from the mean electronic permittivity. The principal indices are listed lowest first, and the birefringence is their spread.", "Tensors have x along a and y in the plane of a and b, and a Born tensor is that of the atom at its site's listed position, with a row for each direction of the field. An element's sites are numbered in the structure's order.", "The listed frequencies are harmonic, at Γ and transverse, with each degenerate set given once. Stability away from Γ wasn't calculated.", "The remaining notes are on the crystal's structure and ground state.", "The gap in r²SCAN is typically 20 to 30% too narrow, by our tests."], "values": {"static_permittivity": 16.1, "electronic_permittivity": 3.4, "ionic_permittivity": 12.7, "refractive_index": 1.84, "principal_refractive_indices": [1.837, 1.841, 1.855], "birefringence": 0.018, "reflectance_below_the_gap": 0.088, "electronic_polarisability_Å3_per_formula_unit": 35.9, "static_permittivity_tensor": [[17.9, 0, -1.4], [0, 16.9, 0], [-1.4, 0, 13.4]], "electronic_permittivity_tensor": [[3.4, 0, 0.02], [0, 3.37, 0], [0.02, 0, 3.43]], "born_charges_e": [{"site": "La1", "mean": 4.03, "tensor": [[4.25, 0.25, 0.15], [0.33, 3.89, -0.13], [0.17, -0.26, 3.96]]}, {"site": "La2", "mean": 4.08, "tensor": [[4.09, 0.38, -0.12], [0.51, 3.81, 0.05], [-0.13, 0.1, 4.35]]}, {"site": "Al1", "mean": 2.49, "tensor": [[2.48, -0.07, -0.04], [0.05, 2.73, 0.02], [0, -0.03, 2.26]]}, {"site": "Al2", "mean": 2.66, "tensor": [[2.63, 0, 0.13], [-0.01, 2.66, 0.06], [0.14, -0.15, 2.67]]}, {"site": "Al3", "mean": 2.53, "tensor": [[2.41, 0.05, 0.17], [0.13, 2.4, 0.04], [0.17, -0.11, 2.78]]}, {"site": "O1", "mean": -2.12, "tensor": [[-2.49, 0, 0.13], [0, -2.0, 0], [0.16, 0, -1.87]]}, {"site": "O2", "mean": -2.06, "tensor": [[-2.28, 0.49, -0.25], [0.42, -2.07, -0.14], [-0.26, -0.14, -1.82]]}, {"site": "O3", "mean": -2.25, "tensor": [[-1.94, 0.16, 0.15], [0.12, -2.28, 0.12], [0.17, 0.04, -2.52]]}, {"site": "O4", "mean": -1.99, "tensor": [[-1.83, 0.13, -0.19], [0.12, -2.16, 0.14], [-0.22, 0.14, -1.97]]}, {"site": "O5", "mean": -2.04, "tensor": [[-1.37, 0.2, -0.12], [0.2, -1.88, 0.03], [-0.11, 0, -2.86]]}, {"site": "O6", "mean": -2.28, "tensor": [[-2.62, -0.2, -0.19], [-0.26, -2.2, -0.45], [-0.16, -0.46, -2.01]]}, {"site": "O7", "mean": -2.17, "tensor": [[-2.75, -0.36, 0.11], [-0.51, -1.98, 0.11], [0.03, 0.1, -1.79]]}, {"site": "O8", "mean": -1.96, "tensor": [[-1.82, 0.01, 0.14], [-0.02, -1.93, -0.29], [0.12, -0.29, -2.13]]}], "infrared_active_frequencies_cm-1": [46, 58, 76, 78, 85, 96, 102, 106, 109, 116, 117, 134, 143, 151, 167, 174, 181, 196, 202, 204, 217, 223, 224, 233, 235, 246, 257, 266, 271, 276, 291, 305, 321, 326, 348, 349, 363, 373, 383, 397, 405, 411, 429, 435, 448, 451, 501, 522, 564, 565, 592, 625, 637, 661, 674, 684, 701, 711, 713, 728, 740, 741, 756, 783, 790, 802, 808, 826, 842, 848, 882, 900], "permittivity_that_each_adds": [0.37, 0.15, 0.19, 2.25, 0.21, 0.2, 0.13, 1.54, 0.3, 0.02, 0.24, 0.75, 0.03, 1.15, 0.64, 0.27, 0.21, 0.55, 0.11, 0.18, 0.36, 0.06, 0.0, 0.09, 0.07, 0.09, 0.22, 0.07, 0.03, 0.01, 0.01, 0.07, 0.07, 0.01, 0.01, 0.17, 0.01, 0.02, 0.08, 0.01, 0.28, 0.07, 0.19, 0.0, 0.17, 0.03, 0.0, 0.03, 0.03, 0.01, 0.08, 0.13, 0.01, 0.02, 0.0, 0.02, 0.01, 0.14, 0.05, 0.02, 0.05, 0.04, 0.02, 0.05, 0.03, 0.04, 0.09, 0.08, 0.0, 0.03, 0.02, 0.0], "other_optical_frequencies_cm-1": [38, 41, 64, 69, 75, 97, 100, 102, 103, 106, 128, 132, 139, 151, 155, 162, 162, 169, 189, 190, 203, 211, 214, 224, 226, 236, 251, 259, 270, 285, 289, 289, 305, 310, 317, 333, 344, 355, 356, 364, 379, 399, 400, 420, 422, 443, 483, 486, 501, 506, 535, 586, 587, 592, 617, 617, 650, 665, 693, 704, 705, 705, 730, 730, 735, 748, 784, 790, 796, 797, 837, 838, 865, 865, 882], "highest_polar_longitudinal_frequency_cm-1": 919}, "structure": {"cell": {"a": 12.887, "b": 4.997, "c": 21.026, "beta": 93.5}, "sites": [["La", "8f", 0.1361, 0.2055, 0.3004], ["La", "8f", 0.145, 0.2229, 0.1024], ["Al", "8f", 0.0789, 0.2605, 0.6948], ["Al", "8f", 0.0842, 0.2904, 0.9143], ["Al", "8f", 0.1626, 0.1845, 0.4748], ["O", "4e", 0, 0.8867, 0.25], ["O", "8f", 0.0313, 0.1569, 0.6192], ["O", "8f", 0.0726, 0.3926, 0.1977], ["O", "8f", 0.0792, 0.3591, 0.4206], ["O", "8f", 0.1182, 0.1405, 0.988], ["O", "8f", 0.1791, 0.203, 0.8614], ["O", "8f", 0.1989, 0.1042, 0.7071], ["O", "8f", 0.2065, 0.3126, 0.551]], "relaxed_in": "r²SCAN", "starting_structure": "a calculated one from the Alexandria database"}, "ground_state": {"method": "r²SCAN", "program": "dft", "energy_above_hull_meV_per_atom": 113, "magnetic_order": "none"}, "notes_on_the_results": {"notes": ["Of the 12.7 that the ions add to the mean permittivity, 2.25 comes from the vibration at 78 cm⁻¹ (kinetic energy 54% La, 30% O and 16% Al), 1.54 from that at 106 cm⁻¹ (56% La, 29% O and 15% Al) and 1.15 from that at 151 cm⁻¹ (53% La and 42% O). The lowest vibration that adds 0.1 or more is at 46 cm⁻¹ (41% La, 35% O and 23% Al), and adds 0.37. The polar vibrations' mean frequency, weighted by what each adds and taken over inverse squares, is 110 cm⁻¹.", "The lowest optical vibration's kinetic energy is 79% La and 13% O, and the highest one's 63% O and 36% Al.", "The structure's symmetry forbids piezoelectricity."]}, "run_times": {"this_property": ["r²SCAN DFPT Γ-point phonons, permittivity and Born charges with their ground state (50 atoms, 15 k-points, further k-points of its own for the field's response): 2.2 min on 16 vCPUs (AMD EPYC)."]}}